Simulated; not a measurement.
{"formula": "IF3", "space_group": "Pnma", "property": "Bader charges", "method": {"name": "r²SCAN+rVV10, with Bader's analysis of the density", "program": "our DFT code", "known_error": "In our tests on over 100 crystals, our DFT code's and VASP's mean charges of an element differed by 0.01 e in the median, and by about 0.3 e at most, in perchlorates, where our DFT code's match a calculation with all the electrons."}, "notes": ["Sites are numbered by element in the order of the structure's list, and are given only where an element's atoms differ by 0.05 e or more.", "A Bader charge is not an oxidation state: in a salt it's usually smaller, and in an alloy it also counts how the atoms share the space.", "Our own script averages the atoms' charges, and gives any maximum of the density on a bond between two like atoms of a non-metal or metalloid to those atoms.", "The values leave out spin–orbit coupling.", "The remaining notes are on the crystal's structure and ground state.", "In a crystal of molecules, the gap in r²SCAN+rVV10 was typically 35 to 45% narrower than by G₀W₀ in our tests."], "structure": {"cell": {"a": 8.586, "b": 6.608, "c": 4.612}, "sites": [["I", "4c", 0.1876, 0.25, -0.0073], ["F", "4c", 0.0662, 0.25, 0.3335], ["F", "8d", 0.1672, 0.548, 0.0617]], "relaxed_in": "r²SCAN+rVV10", "starting_structure": "a calculated one from the Materials Project"}, "values": {"mean_charges_e": {"I": 1.97, "F": -0.66}, "charges_of_unlike_sites_e": {"F1": -0.62, "F2": -0.67}, "mean_basin_volumes_Å3": {"I": 23.0, "F": 14.1}}, "ground_state": {"method": "r²SCAN+rVV10", "program": "our DFT code", "energy_above_hull_meV_per_atom": 101, "magnetic_order": "none"}, "run_times": {"this_property": ["Our DFT code, r²SCAN+rVV10 single point with Bader charges (16 atoms, 144 k-points): 50 s on 4 vCPUs (Intel Xeon)."]}}